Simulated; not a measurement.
{"material": "amorphous Ta₅₂Si₂₈Hf₂₀ oxide", "nominal_atomic_percent": {"Hf": 6.13, "O": 69.33, "Si": 8.59, "Ta": 15.95}, "how_its_cells_were_made": "The learned potential PET-MAD-S 1.6 cooled 6 melts of about 100 atoms (starting temperature 4200 to 4500 K) at 93 to 99 K/ps, with its pressure corrected to DFT's, to 45% of their starting temperature, and then to 300 K in a few ps. VASP, in r²SCAN+rVV10 without spin, then relaxed each glass's atoms and volume at 0 K. Springs kept the hot anions from pairing. So fast a quench leaves more disorder than a real glass has, and the composition may really crystallise or unmix.", "cell": "Number 1 of 6. One cell's values scatter about the glass's.", "atoms_in_the_cell": {"Hf": 6, "O": 70, "Si": 9, "Ta": 16}, "structure": {"method": "A learned potential's quench, last relaxed in r²SCAN+rVV10 by our DFT code.", "cubic_cell_side_angstrom": 11.157, "positions_angstrom": {"Hf": [[2.15, 3.93, 10.38], [9.96, 0.89, 3.09], [2.97, 3.37, 6.63], [6.71, 9.79, 10.54], [8.8, 6.11, 0.9], [8.48, 9.26, 7.33]], "O": [[0.22, 3.97, 9.69], [1.94, 5.1, 6.07], [8.67, 7.17, 6.79], [3.4, 1.14, 9.19], [9.16, 5.33, 4.59], [6.47, 0.84, 10.33], [4.1, 7.69, 9.68], [4.86, 3.79, 2.27], [0.02, 9.26, 0.27], [1.28, 9.36, 2.88], [1.07, 10.45, 6.55], [5.85, 10.72, 4.88], [6.22, 0.31, 7.48], [4.39, 6.09, 0.64], [8.98, 2.55, 9.77], [11.11, 7.19, 5.3], [5.33, 7.7, 2.87], [4.97, 10.28, 9.52], [4.75, 4.66, 6.3], [0.62, 0.76, 2.43], [9.09, 9.16, 5.18], [9.39, 2.71, 4.09], [3.54, 5.65, 3.92], [6.11, 5.24, 9.96], [5.33, 9.02, 0.57], [4.43, 8.96, 7.41], [4.56, 7.27, 5.54], [2.55, 7.99, 0.67], [8.49, 10.77, 11.13], [6.0, 6.74, 7.59], [10.24, 8.87, 8.2], [4.16, 3.46, 10.83], [6.15, 5.63, 4.28], [3.94, 9.92, 2.73], [8.95, 0.11, 7.08], [0.42, 11.06, 9.25], [5.77, 2.99, 8.54], [4.37, 1.8, 6.72], [2.4, 10.76, 0.65], [9.1, 1.68, 1.49], [7.4, 2.32, 6.08], [6.76, 8.79, 6.03], [7.33, 9.06, 8.87], [2.28, 0.31, 4.51], [2.94, 3.22, 4.13], [10.66, 5.51, 7.7], [6.98, 3.24, 0.48], [9.35, 10.1, 2.61], [5.32, 2.14, 4.16], [6.65, 9.89, 2.53], [8.25, 0.39, 4.42], [9.9, 2.86, 7.28], [2.8, 3.81, 8.47], [3.54, 1.47, 2.28], [7.95, 4.67, 7.93], [2.08, 4.23, 1.44], [1.27, 6.54, 2.73], [1.58, 1.95, 6.51], [6.94, 5.87, 1.72], [1.46, 2.06, 10.9], [9.14, 5.36, 10.31], [10.82, 0.87, 5.08], [1.56, 7.77, 7.71], [0.29, 4.22, 3.84], [7.79, 7.61, 3.65], [10.15, 7.48, 1.64], [2.5, 9.72, 9.15], [9.49, 4.67, 2.09], [8.06, 8.17, 0.32], [2.21, 5.93, 10.3]], "Si": [[9.84, 4.21, 3.61], [4.15, 2.66, 3.18], [1.2, 0.67, 5.64], [6.53, 6.66, 3.1], [5.47, 7.97, 6.67], [4.69, 5.74, 5.03], [4.0, 9.12, 8.95], [3.34, 6.91, 10.89], [5.21, 9.15, 2.15]], "Ta": [[2.4, 11.12, 2.61], [1.97, 0.46, 10.24], [0.81, 6.36, 6.76], [6.19, 4.9, 8.15], [9.2, 1.68, 6.1], [9.43, 9.34, 0.9], [0.79, 9.56, 8.12], [8.04, 1.81, 11.13], [5.26, 1.21, 8.79], [9.2, 7.16, 5.1], [1.98, 4.79, 3.15], [5.38, 4.46, 0.55], [0.99, 8.06, 1.68], [9.77, 4.19, 8.9], [5.88, 1.25, 5.72], [7.44, 9.86, 4.26]]}}, "density": {"method": "The volume that VASP's r²SCAN+rVV10 gave after the learned potential's quench.", "known_error": "It was 4% from the measured density (root mean square) in 45 oxide glasses and dense films.", "g_per_cm3": 6.38}, "thermal_conductivity": {"method": "Calculated by the harmonic theory of Allen and Feldman, in r²SCAN+rVV10 without spin, by our plane-wave PAW DFT code. That relaxed the cell's atoms again at its volume, to 0.003 eV/Å, and found its force constants by perturbation theory, at 500 eV and Γ. They were interpolated to 4×4×4 wavevectors, with the long-ranged forces of the Born charges. A mode's diffusivity sums its couplings to the others by the heat flux, and we gave that sum's delta function a Gaussian's standard deviation of 1.2 meV, which is four spacings of the lower half of the modes. The modes have Bose–Einstein statistics, and the structure is frozen at every temperature. Anharmonicity, the long free paths of sound waves, any electrons' heat and a film's interfaces are left out.", "known_error": "It usually reads low, and it failed its check on films. For about 55 bulk oxide glasses at room temperature, it gave a median 0.8 of the measured value, and 0.65 to 1.1 for eight in ten. About a quarter of those were measured as diffusivities, which we multiplied by our own heat capacities. For 19 oxide and nitride films the median was 0.8 too, but that range was 0.5 to 1.6, and it predicted the changes between one laboratory's films no better than assuming none. In–Zn and In–Ga–Zn oxides read 0.45 to 0.75, and no oxide of Hf or Zr could be checked. Other temperatures are nearly unchecked, and the cold values can be much lower still, as Si₃N₄'s was at 100 K.", "at_300_k_w_per_m_k": 0.61, "along_x_y_and_z_at_300_k_w_per_m_k": [0.606, 0.634, 0.589], "by_temperature_w_per_m_k": {"100 K": 0.328, "150 K": 0.435, "200 K": 0.51, "250 K": 0.566, "300 K": 0.61, "400 K": 0.671, "500 K": 0.71, "600 K": 0.735}}, "dielectric_response": {"method": "Perturbation theory in r²SCAN+rVV10 by our DFT code, on a shifted 2×2×2 mesh, with the ions' part from the harmonic modes at Γ. One soft mode can dominate that part in a cell.", "known_error": "These weren't themselves checked against measurements. In 356 oxide cells both constants were a median 2% above those of a method in VASP, whose static constant erred by about 25% against measured oxides. That one was 1.6 to 1.8 times too high for five of nine films with much La or Zr, and only 0.4 to 0.6 of the four highest measured constants, those of Nb₂O₅, SrTa₂O₆, LaLuO₃ and a bismuth borate.", "electronic_dielectric_constant": 3.59, "static_dielectric_constant": 11.2, "mean_born_charges_e": {"Hf": 5.12, "O": -2.21, "Si": 3.85, "Ta": 5.56}}, "run_times": ["r²SCAN+rVV10 relaxation, perturbation theory with a field and Allen–Feldman sums in our DFT code (101 atoms): 732 s on 16 vCPUs (AMD EPYC)."]}